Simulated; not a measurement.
{"step": "cyclo[CCHCHCHCH]* → cyclo[CCCHCHCH]* + H*", "face": "θ-CuAl₂(001)", "about": "Part of a network of reactions for the thermal atomic layer deposition of CuAl2 on itself. The slab was cut from the crystal at rev-vdW-DF2's lattice (a = 6.044, c = 4.870 Å), and is 7.1 Å thick, with its lowest 55% of atoms held and Al outermost. In rev-vdW-DF2 it had the lowest surface energy of 29 endings of 9 low-index faces that aren't polar, each in its smallest cell, at chemical potentials midway between those of the film's equilibria with its two neighbouring solids. In rev-vdW-DF2's tests of this slab with Cl, CO and an adatom, a finer k-mesh than the energies' moved an energy of adsorption by up to 0.07 eV (5.8%), a wider cell (where the site was the same) by 0.02 eV (1.8%), and more held layers by 0.10 eV (8.0%), where the percentages are of those energies' mean size. The film is taken to be this form of the crystal, though it may grow in another, or be amorphous.", "method": "Plane-wave PAW DFT in our DFT code. rev-vdW-DF2 made the structures and vibrations, from starts that learned potentials proposed, and r²SCAN+rVV10, optB88-vdW and RPBE are single points on those structures. optB88-vdW is close kin to rev-vdW-DF2, so their agreement shows little, and RPBE has no dispersion, so it binds large fragments too weakly. A star marks what is adsorbed. Each fragment is alone in its cell on a clean face, where a film that grows is crowded and rough. Energies are electronic, with no zero-point energy unless they say so. The slab is Al64Cu24, with its lowest 48 atoms held, in a cell of 1.46 nm² by 25 Å, with a dipole correction. Its k-mesh is 3×3 for structures and 3×3 for energies, which are extrapolated from a Gaussian smearing of 0.2 eV. Each energy had a search for lower electronic states. rev-vdW-DF2's also tested for a magnet, and the other methods have spin only where it found one. Wavenumbers are with the slab held still, so by the reduced mass the stretch of a bond to one of its atoms is too low, by up to about half where that atom is much the lighter. Reactants and products are each at their lowest found, and apart, from runs that aren't among those timed here. Atoms count as bonded within 1.22 times the sum of their covalent radii plus 0.1 Å, and hollows of different stacking aren't told apart.", "search": "The learned potential PET-MAD began 18 scans and 40 guesses with the bonds half made, and refined the lowest, which it also tried at 24 other places. Another learned potential climbed from 32 copies of the lowest tops. DFT tried 3 of the lowest paths, and a lower one may exist. Moves between sites and conformers are taken to be faster than the step. One calculator jumped between all these structures, which is the likely cause of any warning on its trajectory's energy.", "known_errors": ["Against 15 barriers of small molecules on Ru, Rh, Ir and NiAl, derived from measurements (three are those of functionals that match molecular beams, one of them RPBE), the mean absolute error was 0.41 eV (46% of the mean size) in rev-vdW-DF2, 0.50 (55%) in r²SCAN+rVV10, 0.35 (39%) in optB88-vdW and 0.16 (18%) in RPBE. On average rev-vdW-DF2 put the 7 from the gas 0.56 eV (77%) too low, the 5 splittings on the surface 0.29 eV (31%) too low and the 3 recombinations 0.28 eV (22%) too high. In rev-vdW-DF2, 29 differences between them of over 0.2 eV (0.87 on average) were 58% off, and 86% had the right sign. So rev-vdW-DF2 missed our pass mark (0.2 eV and 25%, with differences under 50% off and 85% right in sign). RPBE met it. Trends between faces are barely tested. No measured case had a halogen, a precursor or a large ligand, or was on Mo or a silicide.", "A random 162 steps were searched again on PET-MAD alone, about three times as hard and from another seed. In rev-vdW-DF2 its top was over 0.1 eV lower (about 14% of a typical barrier) in 24, and that much higher in 11. Only 10 of the lower ones were converged saddles that lead to the products, and those were at most 0.5 eV lower.", "As a test of the program alone, VASP made r²SCAN+rVV10 single points on the same structures for 1099 steps of smaller fragments without spin. Its barriers differed from our DFT code's by a mean 0.004 eV (0.6% of their mean size), and by at most 0.03."], "outcome": "The top is a saddle that was converged on DFT's forces, with a negative curvature along its mode. DFT relaxations from its two sides gave the structures before and after it. Those could stop at 0.05 eV/Å, so either may be a shelf and no true minimum.", "top_above_the_reactants_eV": {"rev-vdW-DF2": 1.33, "r²SCAN+rVV10": 1.56, "optB88-vdW": 1.24, "RPBE": 1.26, "range": "0.32 eV, 24% of their mean size (0.32 eV without RPBE)"}, "reaction_energy_eV": {"rev-vdW-DF2": 0.32, "r²SCAN+rVV10": 0.48, "optB88-vdW": 0.19, "RPBE": 0.36, "range": "0.29 eV, 86% of their mean size (0.29 eV without RPBE)", "signs": "agree"}, "rates": {"about": "By transition-state theory, at kT/h over the highest in free energy of the top and the two sides, with no tunnelling, diffusion or count of equivalent paths. Where two fragments meet, a constant is per site, and is to be multiplied by both coverages. The adsorbate's atoms vibrate harmonically on a rigid slab, with imaginary modes and those under 50 cm⁻¹ raised to that, which understates the entropy of what is loosely bound.", "°C": [200, 300, 400], "forward": {"rev-vdW-DF2_zero_point_change_to_the_top_eV": -0.2, "rev-vdW-DF2_prefactor_over_the_top_at_300_°C_per_s": "9.4e+12", "log10_rate_constant_per_s": {"rev-vdW-DF2": [0.8, 3.0, 4.6], "r²SCAN+rVV10": [-1.7, 0.9, 2.8], "optB88-vdW": [1.8, 3.8, 5.2], "RPBE": [1.5, 3.6, 5.0], "range": [3.5, 2.9, 2.4], "range_without_RPBE": [3.5, 2.9, 2.4]}}, "backward": {"rev-vdW-DF2_zero_point_change_to_the_top_eV": -0.05, "rev-vdW-DF2_prefactor_over_the_top_at_300_°C_per_s": "1.4e+13", "log10_rate_constant_per_s": {"rev-vdW-DF2": [2.9, 4.7, 6.0], "r²SCAN+rVV10": [2.1, 4.1, 5.4], "optB88-vdW": [2.5, 4.4, 5.7], "RPBE": [4.0, 5.7, 6.8], "range": [1.9, 1.6, 1.4], "range_without_RPBE": [0.8, 0.6, 0.6]}}}, "in_rev-vdW-DF2": {"apart": {"cyclo[CCHCHCHCH]*": "C to 2 Al; C to 1 Al (×2)", "cyclo[CCCHCHCH]*": "C to 2 Al; C to 1 Al (×3)", "H*": "H to 1 Al"}, "along_the_path": {"before": {"eV_against_the_top_on_the_structures_mesh": -1.33, "parting_C8–H9_Å": 1.09, "bonded": "C to 2 Al; C to 1 Al (×2)"}, "top": {"eV_against_the_top_on_the_structures_mesh": 0.0, "parting_C8–H9_Å": 1.6, "bonded": "C to 2 Al; C to 1 Al; H to 1 Al"}, "after": {"eV_against_the_top_on_the_structures_mesh": -0.57, "parting_C8–H9_Å": 2.86, "bonded": "C to 2 Al; C to 1 Al; H to 1 Al"}}, "at_the_top": {"bonds_to_the_slab_Å": {"C1–Al(s)": [2.01, 2.1], "C8–Al(s)": [1.97], "H9–Al(s)": [1.79]}, "own_bonds_Å": {"C1–C2": 1.45, "C2–H3": 1.09, "C2–C4": 1.4, "C4–H5": 1.09, "C4–C6": 1.41, "C6–H7": 1.09, "C1–C8": 1.5, "C6–C8": 1.42}, "bader_charge_e": -2.3, "bader_charges_e": {"C1": -1.14, "C2": -0.07, "H3": 0.02, "C4": -0.04, "H5": 0.03, "C6": -0.04, "H7": 0.02, "C8": -0.69, "H9": -0.4}, "work_function_eV": {"clean": 4.06, "with_it": 4.12}, "largest_move_of_a_slab_atom_Å": 0.77, "wavenumbers_cm-1": "1046i 69 138 193 224 263 317 557 589 713 730 798 812 850 887 946 989 1057 1085 1090 1176 1288 1383 1415 3084 3096 3119", "structure_Å": "C1 0.00 0.00 1.59; C2 -0.11 -0.62 2.89; H3 -0.33 -1.68 3.06; C4 0.15 0.33 3.88; H5 0.17 0.13 4.96; C6 0.41 1.57 3.27; H7 0.64 2.50 3.80; C8 0.29 1.45 1.86; H9 -1.09 2.20 1.52; Al(s) -1.39 -0.34 0.18; Al(s) 1.44 -0.89 0.35; Al(s) 1.14 2.35 0.34; Al(s) -2.20 2.89 0.29"}}, "doubts": ["Some of these results are doubtful; see the notes after them."], "notes_on_the_results": {"doubts": ["cyclo[CCCHCHCH]* moves an atom of the slab by 0.79 Å, so it doesn't simply lie on the face as that was cut.", "The top moves an atom of the slab by 0.77 Å, so it doesn't simply lie on the face as that was cut."]}, "run_times": ["a search for a fragment's poses with the learned potential PET-MAD (97 atoms): 592 s on 16 vCPUs (AMD EPYC).", "a search for a step's saddles with the learned potential PET-MAD (97 atoms): 470 s on 16 vCPUs (AMD EPYC).", "rev-vdW-DF2 search for a saddle and its ends in our DFT code, with the learned potential PET-MAD choosing the steps, 2 runs (97 atoms): 779 to 1,995 s each on 16 vCPUs (AMD EPYC, Intel Xeon).", "rev-vdW-DF2 relaxation of a slab in our DFT code (88 atoms): 45 s on 16 vCPUs (AMD EPYC).", "rev-vdW-DF2 single point on a slab in our DFT code, with a search for lower electronic states, 3 runs (88 to 97 atoms): 29 to 336 s each on 16 vCPUs (AMD EPYC, Intel Xeon).", "r²SCAN+rVV10 single point on a slab in our DFT code, with a search for lower electronic states, 2 runs (88 to 97 atoms): 112 to 152 s each on 16 vCPUs (AMD EPYC).", "optB88-vdW single point on a slab in our DFT code, with a search for lower electronic states, 2 runs (88 to 97 atoms): 32 to 71 s each on 16 vCPUs (AMD EPYC, Intel Xeon).", "RPBE single point on a slab in our DFT code, with a search for lower electronic states, 2 runs (88 to 97 atoms): 34 to 260 s each on 16 vCPUs (AMD EPYC, Intel Xeon).", "searches for saddles and their ends with a learned potential, and not DFT (97 atoms): 22 s on one shared H100.", "rev-vdW-DF2 force constants of an adsorbate by finite differences in our DFT code, 2 runs (97 atoms): 1,087 to 2,296 s each on 16 vCPUs (Intel Xeon)."]}